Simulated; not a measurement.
{"formula": "Au8InSb4", "space_group": "P-1", "property": "plasma frequency and Fermi velocity", "method": {"name": "r²SCAN", "program": "The DFT code and BoltzTraP2 26.3.1", "known_error": "In our tests on 28 metals, its plasma frequencies missed the measured ones by 13% in the median and were mostly too high, most of all in the magnets Fe and FeSn, at 1.7 and 2.6 times the measured."}, "notes": ["BoltzTraP2 interpolated the bands from 8074 irreducible k-points. The sums over the Fermi surface are at 300 K, without spin–orbit coupling. The plasma frequency is Drude's, unscreened. All electrons are taken to have one mean free path λ, which isn't calculated. Correlations that make electrons heavier are left out."], "structure": {"cell": {"a": 6.7, "b": 6.927, "c": 7.812, "alpha": 78.6, "beta": 66.29, "gamma": 61.12}, "sites": [["Au", "2i", 0.1663, 0.2303, 0.651], ["Au", "2i", 0.3684, 0.7695, 0.6564], ["Au", "2i", 0.3823, 0.0078, 0.2995], ["Au", "2i", 0.4764, 0.7341, 0.9912], ["In", "1a", 0, 0, 0], ["Sb", "2i", 0.0171, 0.3825, 0.178], ["Sb", "2i", 0.2794, 0.6577, 0.3593]], "relaxed_in": "r²SCAN", "starting_structure": "a calculated one from the Alexandria database"}, "values": {"plasma_frequency_eV": 3.74, "rms_fermi_velocity_1e5_m_per_s": 5.61, "resistivity_times_mean_free_path_1e-16_ohm_m2": 21.5, "lowest_plasma_frequency_eV": 3.45, "highest_plasma_frequency_eV": 4.15, "resistivity_times_mean_free_path_along_best_axis_1e-16_ohm_m2": 18.5, "resistivity_times_mean_free_path_along_worst_axis_1e-16_ohm_m2": 24.0}, "ground_state": {"method": "r²SCAN", "program": "dft", "energy_above_hull_meV_per_atom": 59, "magnetic_order": "none"}, "notes_on_the_results": {"notes": ["The plasma frequency is 4.15 eV at 18° from [101], 3.58 at 13° from [11−1] and 3.45 at 17° from [1−1−1], with a root mean square of 3.74. On their own k-mesh, these sums have 0.38 states per eV and atom at the Fermi level.", "The resistivity times λ is 18.5 × 10⁻¹⁶ Ω m² at 16° from [101], 22.7 at 16° from [11−1] and 24.0 at 12° from [1−1−1], with a harmonic mean of 21.5."]}, "run_times": {"this_property": ["r²SCAN single point with band energies, 22 runs (13 atoms, 180 k-points): from 14 s (bands at 148 k-points) to 2.2 min (bands at 808 k-points) on 16 vCPUs, summing to 22 min.", "BoltzTraP2, band interpolation and Boltzmann transport, 4 runs (13 atoms): from 3 s (5 bands, 148 irreducible k-points) to 35 s (6 bands, 2,889 irreducible k-points) on 4 vCPUs (Intel Xeon), summing to 50 s.", "BoltzTraP2, band interpolation and Boltzmann transport (13 atoms, 6 bands, 8,074 irreducible k-points): 2.4 min on 32 vCPUs (AMD EPYC).", "Together these used 7.3 vCPU-hours."]}}